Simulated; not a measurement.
{"formula": "NbO(PO4)", "space_group": "P4/n", "property": "orbital make-up of the electronic states", "method": {"name": "r²SCAN, with Löwdin's projections of the states", "program": "our DFT code", "known_error": "In our tests on 61 crystals, our DFT code and VASP agreed within 0.05 eV on a centre and 1 point on a share nine times in ten, but another choice of orbitals often changes a share by 10 to 60% of itself, and typically moves a centre by 0.1 eV, or by 0.3 for an early metal's d and 0.7 for a metal's p."}, "notes": ["Our DFT code projects the states on free atoms' orbitals, made orthogonal by Löwdin's method, and our own script averages over energy, so counts and shares are approximate.", "A shell's centre is the mean energy of the middle 80% of its filled states, over all its element's atoms, and its marks are the means around their 10% and 90% points. Its count includes its share of the bonds, so a formally empty shell has one too.", "What a shell has below the lowest energy that is counted, as in the 2s bands of N, O and F, is left out, so its count can be short.", "Energies are from the valence-band top, and states are counted down to −12 eV. A shell may have gaps between its marks, so its centre is a mean and needn't be a level. Weight in a distant band can pull a mark far out, and the centre too.", "The shares of the highest filled and the lowest empty state are means over any states that are degenerate with them. Those within 0.3 eV can differ, since a flatter band nearby can outweigh that state.", "The rest of the states lies in shells that aren't named, such as most elements' outer s, or in no orbital, as between the atoms. Most metals' empty p shells aren't projected on, so their neighbours' counts and shares take in part of that weight.", "The remaining notes are on the crystal's structure and ground state.", "In a wide-gap oxide of Ti, V, Nb, Ta, Mo or W, the gap in r²SCAN is typically 0 to 15% below the measured edge of absorption, by our tests."], "values": {"filled_shells": {"Nb 4d": {"electrons_per_atom": 2.6, "centre_eV": -3.7, "lower_mark_eV": -7.2, "upper_mark_eV": -1.6}, "P 3p": {"electrons_per_atom": 1.0, "centre_eV": -5.39, "lower_mark_eV": -6.7, "upper_mark_eV": -2.3}, "O 2p": {"electrons_per_atom": 4.9, "centre_eV": -2.74, "lower_mark_eV": -6.4, "upper_mark_eV": -0.6}}, "shares_within_0.3_eV_of_the_valence_band_top_percent": {"O 2p": 99, "the rest": 1}, "shares_within_0.3_eV_of_the_conduction_band_bottom_percent": {"Nb 4d": 72, "O 2p": 18, "P 3p": 4, "the rest": 6}, "shares_of_the_highest_filled_state_percent": {"O 2p": 99, "the rest": 1}, "shares_of_the_lowest_empty_state_percent": {"Nb 4d": 72, "O 2p": 14, "P 3p": 7, "the rest": 6}}, "structure": {"origin_choice": 2, "cell": {"a": 6.419, "c": 4.103}, "sites": [["Nb", "2c", 0.25, 0.25, 0.2813], ["P", "2a", 0.25, 0.75, 0], ["O", "2c", 0.25, 0.25, 0.7097], ["O", "8g", 0.0561, 0.73, 0.786]], "relaxed_in": "r²SCAN", "starting_structure": "a measured one from the Crystallography Open Database"}, "ground_state": {"method": "r²SCAN", "program": "our DFT code", "energy_above_hull_meV_per_atom": 0, "magnetic_order": "none"}, "run_times": {"this_property": ["Our DFT code, r²SCAN single point with density of states (14 atoms, 96 k-points, 1,134-point k-mesh for the density of states): 6 s on 16 vCPUs (AMD EPYC)."]}}